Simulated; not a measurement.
{"formula": "Tl2MgCl3F", "space_group": "Immm", "property": "refractive index and optical absorption", "method": {"name": "r²SCAN+rVV10 by independent particles, moved to HSE06's gap, without excitons, local fields, phonons or spin–orbit coupling", "program": "dft", "known_error": "In our tests on 54 crystals with direct gaps over 1.2 eV, it missed the refractive index measured below the gap by 3% on average, while Abbe numbers were about a quarter too high, and absorption near the edge was often only half the measured."}, "notes": ["If p, d or f levels of Tl form a band edge, spin–orbit coupling mixes them, which can shrink the spread between polarisations.", "The onsets share the error of HSE06's gap. In our tests on ten halides of Tl or Pb, HSE06 without spin–orbit coupling missed the measured gap by 0.3 eV on average, either way.", "In our tests on five halides of Tl or Pb, HSE06's gap with the coupling was 0.4 to 1.0 eV narrower than the measured one.", "Coordinates of k are in the reciprocal axes of the conventional cell.", "The remaining notes are on the crystal's structure and ground state.", "Without spin–orbit coupling, the gap in r²SCAN+rVV10 of a halide of Tl or Pb is typically about 10% too narrow.", "With spin–orbit coupling a gap in r²SCAN+rVV10 is usually too narrow, so it needn't be nearer the real one than the gap without."], "caution": "Some of these results are doubtful; see the notes after them.", "values": {"refractive_index_at_long_wavelengths": 2.01, "electronic_permittivity": 4.05, "refractive_index_at_589_nm": 2.08, "refractive_index_at_589_nm_by_polarisation": {"along a": 2.09, "along b": 2.11, "along c": 2.05}, "birefringence_at_long_wavelengths": 0.052, "birefringence_at_589_nm": 0.064, "abbe_number": 19, "onset_of_direct_absorption_at_1_per_μm_eV": 3.4, "onset_above_band_gap_eV": 0.25, "onset_of_direct_absorption_at_10_per_μm_eV": 4.57, "direct_absorption_at_589_nm_per_μm": 0, "efficiency_of_an_ideal_solar_cell_0.5_μm_thick_by_direct_absorption_percent": 1.5}, "structure": {"cell": {"a": 3.876, "b": 5.126, "c": 16.587}, "sites": [["Tl", "4i", 0, 0, 0.3484], ["Mg", "2a", 0, 0, 0], ["Cl", "2d", 0.5, 0, 0.5], ["Cl", "4i", 0, 0, 0.1532], ["F", "2b", 0, 0.5, 0.5]], "relaxed_in": "r²SCAN+rVV10", "starting_structure": "a calculated one from the Alexandria database"}, "ground_state": {"method": "r²SCAN+rVV10", "program": "dft", "energy_above_hull_meV_per_atom": 43, "magnetic_order": "none"}, "notes_on_the_results": {"notes": ["Every transition is moved up by 0.45 eV, which makes the least direct gap 3.40 eV, as in HSE06. The band gap in HSE06 is 3.16 eV, and without phonons nothing is absorbed between the two.", "The transition across r²SCAN+rVV10's least direct gap, at the zone-boundary point k = (0.5, 0, 0.5), is allowed: its Kane energy 2|p|²/m is 2.82 eV, as a mean over polarisations (8.4 along a, 0.00 along b and 0.10 along c).", "Some polarisation reaches 1 per μm at 3.40 eV, and at 4.25 eV all of them do, a spread of 0.85 eV. By axis, it is first reached at 3.40 eV along a, 4.00 eV along b and 4.25 eV along c.", "Up to 10 eV, the mean ε₂, smoothed by 0.1 eV, has a peak of 6.8 at 6.6 eV.", "Sunlight (AM1.5G) offers 1.2 mA/cm² above the band gap of 3.16 eV, of which a film 500 nm thick on a mirror, with no reflection at its front, absorbs 0.6 by direct transitions. With only the radiative loss of a perfect absorber with that gap, a film's efficiency would be 1.5%.", "Spin–orbit coupling, which is left out, narrows the least direct gap by 0.24 eV, and may move the onsets by as much."]}, "run_times": {"this_property": ["HSE06 single point with band energies (7 atoms, 64 k-points, bands at 2 k-points): 14 s on 16 vCPUs (Intel Xeon).", "r²SCAN+rVV10 single point with independent-particle optics (7 atoms, 144 k-points, 64 bands, k·p interpolation between the k-points): 56 s on 4 vCPUs (Intel Xeon).", "r²SCAN+rVV10 single point with independent-particle optics (7 atoms, 144 k-points, 1 k-point for the optics, 15 empty bands): 19 s on 4 vCPUs (Intel Xeon).", "Together these used 8.7 vCPU-minutes."]}}